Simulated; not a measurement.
{"formula": "La6Ni6P17", "space_group": "I-43m", "property": "surface energy and work function", "of": {"face": "(1 0 0)", "terminations": ["4 P, with LaP2 at 0.15 Å beneath it as cut", "2 P, with La4Ni4P at 0.69 Å beneath it as cut"]}, "method": {"name": "r²SCAN on a slab", "program": "dft", "known_error": "In our r²SCAN tests, work functions were 0.2 eV too low on average and up to 0.7 (37 faces of 16 crystals), and five elements' mean surface energies within 21% of measurement; compounds' are untested."}, "notes": ["The slab has no spin, so any moment that Ni would take up at the face is left out.", "The surface stress is rough: in our test on one face of a metal, it went from 0.8 to 1.9 N/m with the mesh and the thickness.", "The cut breaks 14.4 La–P (2.95 to 3.22 Å), 7.7 La–Ni (3.33 Å), 3.8 Ni–P (2.21 Å) and 1.9 P–P (2.23 Å) bonds per nm², for the two new faces together.", "The slab's two sides differ, so its energy and stress are their means, and any pair of numbers is in the order of the terminations.", "The slab is bare and stoichiometric. A learned potential (PET-OMat) chose its cut and starting positions, from which r²SCAN relaxed it, with its middle held. A reconstruction may have been missed, and no other thickness was tried."], "structure": {"cell": {"a": 10.195}, "sites": [["La", "12e", 0.2896, 0, 0], ["Ni", "12d", 0.25, 0.5, 0], ["P", "2a", 0, 0, 0], ["P", "8c", 0.2151, 0.2151, 0.2151], ["P", "24g", 0.1992, 0.1992, 0.4327]], "relaxed_in": "r²SCAN", "starting_structure": "a calculated one from the Materials Project", "slab": {"atoms": 58, "thickness_A": 10.2, "surface_cell": {"a": 10.19, "b": 10.19, "gamma": 90.0}}}, "values": {"mean_surface_energy_J_per_m2": 1.16, "work_function_eV": [4.69, 3.77], "mean_tensile_surface_stress_averaged_over_directions_N_per_m": 1.3, "outer_atoms_move_out_from_slab_middle_A": [{"P": -0.06}, {"P": 0.09}]}, "ground_state": {"method": "r²SCAN", "program": "dft", "energy_above_hull_meV_per_atom": 0, "magnetic_order": "none"}, "run_times": {"this_property": ["The learned potential PET-OMat, first guess at the structure, which DFT may not use (29 atoms): 8 s on 4 vCPUs (AMD EPYC).", "The learned potential PET-OMat, screening and relaxations of candidate slabs, 4 runs: from 50 s (at most 112 atoms, 1 face) to 3.1 min (at most 200 atoms, 5 faces) on 16 vCPUs, summing to 6.1 min.", "r²SCAN relaxation in a fixed cell, 5 runs (cell with vacuum): from 1.7 min (58 atoms, 16 k-points, 6 steps) to 11 min (87 atoms, 15 k-points, 11 steps) on 16 vCPUs (Intel Xeon), summing to 28 min.", "r²SCAN single point, 8 runs: from 1.7 min (58 atoms, 36 k-points, cell with vacuum) to 6.1 min (87 atoms, 28 k-points, cell with vacuum) on 16 vCPUs (Intel Xeon), summing to 25 min.", "Together these used 16 vCPU-hours.", "These runs were for 5 cuts of its faces together."]}}